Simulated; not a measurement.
{"formula": "NaAgMnTe2", "space_group": "P3m1", "property": "magnetic ground state among collinear orders", "method": {"name": "r²SCAN+rVV10", "program": "dft", "known_error": "On insulators without a U in our tests, it told rightly whether a magnet has a net moment or is an antiferromagnet in 124 of 135, missed measured ordered moments by 0.4 μB on average, and gave an order to 9 of 22 that really have none. Its competing phases and elements may have used any of our builds. Put on one zero, their energies agreed within 0.13 meV per atom in nine of ten, but about one magnetic run in fifty ended in another state."}, "notes": ["The moments are spins alone, and a site's is that within a sphere whose radius is about 0.4 of its atom's shortest bond.", "A label such as Te2 counts that element's sites, in the structure's order.", "The values with spin–orbit coupling rest on a further run, with no atom moved and the spins started along c. All the others leave it out.", "Without a U, the gap in r²SCAN+rVV10 of a compound with moments on an open d shell can be several times too narrow.", "With spin–orbit coupling a gap in r²SCAN+rVV10 is usually too narrow, so it needn't be nearer the real one than the gap without."], "caution": "Some of these results are doubtful; see the notes after them.", "structure": {"cell": {"a": 4.515, "c": 7.622}, "sites": [["Na", "1a", 0, 0, 0], ["Ag", "1b", "1/3", "2/3", 0.3627], ["Mn", "1c", "2/3", "1/3", 0.5886], ["Te", "1b", "1/3", "2/3", 0.7341], ["Te", "1c", "2/3", "1/3", 0.2306]], "relaxed_in": "r²SCAN+rVV10", "starting_structure": "a calculated one, made by putting other elements into a structure from the Materials Project or the Crystallography Open Database and relaxing it with the learned potential PET-OMat"}, "values": {"magnetic_order": "antiferromagnetic", "kind_of_order_is_decided_in_this_method": true, "net_moment_μB_per_formula_unit": 0.0, "site_moments_μB": {"Mn": [4.35, -4.35], "Te2": [0.04, -0.04]}, "with_spin_orbit": {"sizes_of_spin_moments_μB": {"Mn": 4.35}}, "without_it_on_the_same_k_points": {"sizes_of_spin_moments_μB": {"Mn": 4.35}}, "list_of_orders": [{"order": "the ground state's order (spins opposed in 2/3 of the Mn–Mn pairs at 4.53 Å and none at 7.61 Å)", "energy_meV_per_magnetic_atom": -49}, {"order": "spins opposed in 2/3 of the Mn–Mn pairs at 4.53 Å and all at 7.61 Å", "energy_meV_per_magnetic_atom": -49}, {"order": "spins opposed in none of the Mn–Mn pairs at 4.53 Å and all at 7.61 Å", "energy_meV_per_magnetic_atom": -4.2}, {"order": "parallel spins", "energy_meV_per_magnetic_atom": 0}]}, "ground_state": {"method": "r²SCAN+rVV10", "program": "dft", "energy_above_hull_meV_per_atom": 6}, "notes_on_the_results": {"notes": ["By their coarse meshes of k-points, the list's energies can be several meV off.", "Spins are opposed in 2/3 of the Mn–Mn pairs at 4.51 Å. The spins form alternating (100) layers, 3.9 Å apart.", "This is the lowest state found from four collinear starts. The list's distances and energies, per Mn, are from rougher runs with fewer k-points, on the structure relaxed from parallel spins. With the two compared states relaxed and with the full k-points, this state lies 50 meV per Mn below parallel spins.", "By our own fit to the orders' energies, the Mn–Mn pairs at 4.53 Å favour opposed spins, yet this order has 1/3 of them parallel. So a non-collinear order, which this search leaves out, may be lower."]}}